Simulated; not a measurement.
{"material": "amorphous SiO₂/largely crystalline HfO₂ with an oxide layer of Tm, at 10.9×10¹⁴ cations/cm²", "family": "thinner and thicker dipole layers between amorphous silica and largely crystalline hafnia", "design": {"dopant": "Tm", "codopant": null, "share": 50, "cations": 12}, "added_cations_1e14_per_cm2": {"Tm": 10.88}, "method": "Learned potentials made this structure. NEP89 quenched the two films, and PET-MAD relaxed them, and then, with every mass set to 25 u, melted the middle of the stack at 5000 K, held it at 3200 K for 4.5 ps, cooled it to 1400 K in 9 ps and then to 100 K, and relaxed it. r²SCAN in our DFT code at 500 eV (PAW, Γ point, dipole correction) then relaxed it for up to 12 steps, towards 0.12 eV/Å. Atoms tagged 0 stayed where the potentials put them, and those tagged 2 moved as one body. The undoped stacks' and crystalline oxides' values were calculated beforehand in our DFT code, with the same PAW files. A threshold shift is the vacuum step of a blank, which is the same stack with a layer of HfO₂, less this stack's. The learned potential is poor for open 4f shells, so it melted Lu in place of Tm, and only the DFT relaxation tells the two apart. There Tm is trivalent, with its 4f electrons held in the core, so their levels are left out of the gap. The blank's layer has as many cations as this one. What HSE06 adds to the blank is taken from a blank with eight. No cell was tested for whether bonds still join the silica to the hafnia.", "check_against_measurements": "At this dose the method failed its check. With La, Al and Y, mean shifts from the blank were 0.37 V off, where predicting no shift gives 0.29, though the three came out in the measured order. From the stack with no layer, which wasn't the check's zero, they were 0.20 V off. The measured values were interpolated or scaled from other doses, and the other elements and quantities are unchecked at this one. No measured shift was compared for Tm.", "limits": "There is no silicon channel, gate metal or fixed charge, and the layer was put at the interface by hand. The potentials have no explicit long-range electrostatics. PET-MAD's energies favour large dipoles more than r²SCAN's do, so it probably exaggerates differences between layers. The slab's free faces can set its gap. The melt's height is fixed by an assumed volume for each oxide, which the added thickness mostly repeats.", "note": "This is one small glass. Its step scatters from glass to glass by 0.6 to 1.2 V, depending on the layer, so only the mean of many is a prediction. A state's shares are as our DFT code divides it among the atoms, and another division would give other shares.", "caution": "Some of these results are doubtful; see the notes after them.", "zero_of_the_shifts": "The blank only adds HfO₂ to HfO₂, which should shift nothing, yet its vacuum step lies 0.41 ± 0.05 V from that of the stack with no layer, for an unknown cause. So the zero of these shifts is unsure by about that much, and those from the blank were mostly more negative than the measured ones. This layer's mean shift is negative from the blank and positive from the stack with no layer, so the calculation doesn't show which way it moves a threshold.", "threshold_shift_of_all_cells_V": {"mean": -0.392, "standard_error": 0.08, "cells": 128, "mean_from_the_stack_with_no_layer": 0.018}, "r2SCAN": {"vacuum_step_hafnia_less_silica_eV": -2.044, "slab_gap_eV": 3.584, "highest_filled_state_shares": {"Si": 0.02, "O": 0.95, "Hf": 0.0, "Tm": 0.02}, "lowest_empty_state_shares": {"Si": 0.0, "O": 0.4, "Hf": 0.6, "Tm": 0.0}, "threshold_shift_V": 0.439, "largest_force_left_eV_per_angstrom": 0.192, "dopants": {"Tm": {"effective_coordination_number": 5.27, "oxygen_bond_angstrom": 2.213, "share_of_its_oxygens_on_Si": 0.59, "share_of_its_oxygens_on_Hf": 0.48}}, "Si_O_Si_bridges": 36, "oxygens_on_one_Si": 24, "O_O_bonds": 0}, "structure_from_the_learned_potentials": {"cell_angstrom": [10.5, 10.5, 30.0], "elements": "Si Si Si O Si O Si O O O O Si Si Si Si O O Si O Si Si O O Si O Si O O Si O O Si O Si O Si Si O Si Si Si O O O O O O O O Si O O O O Si O O O O O O O O O O O O O O O O O O Hf Hf O O O O O O O O O Hf O O O O O O O O Hf O O O Hf O Hf O O Hf O Hf Hf Hf O O O Hf O O Hf Hf O O Hf O O Hf Hf O O O Hf Hf O O Hf Hf O Hf O O O O Hf Hf O O Hf O O O O O Tm O O Tm O O Tm Tm O O Tm O O Tm O O Tm Tm Tm Tm O O Tm Tm O O O", "tags": "101111000111011101011101101001101000010001110000010101001001000001010111211112112111222122212111221211221122222222112222112121111211212112121221111111111111111111111111111111", "positions_angstrom": [[3.028, 5.428, 11.173], [4.583, 10.281, 5.982], [7.495, 4.656, 11.224], [8.51, 9.211, 11.609], [8.788, 7.515, 11.764], [3.425, 3.965, 10.595], [7.96, 3.932, 8.367], [3.571, 0.845, 5.224], [2.392, 4.998, 7.486], [7.685, 6.325, 11.495], [5.788, 7.026, 9.439], [5.572, 4.675, 16.288], [2.43, 1.911, 5.741], [5.409, 8.994, 13.935], [4.816, 3.113, 10.363], [2.681, 0.659, 9.534], [4.439, 0.126, 7.584], [1.718, 9.969, 10.174], [9.932, 1.533, 7.24], [1.064, 9.947, 16.293], [9.312, 0.148, 11.115], [8.88, 6.914, 16.609], [4.771, 2.489, 8.762], [1.952, 2.702, 14.765], [8.038, 9.306, 16.73], [3.667, 1.329, 8.386], [2.934, 6.433, 9.781], [2.744, 3.464, 5.312], [8.448, 7.494, 6.538], [4.838, 1.821, 11.313], [3.118, 1.847, 14.013], [3.612, 7.319, 6.269], [1.929, 5.482, 12.326], [7.721, 10.218, 5.8], [0.664, 5.128, 5.62], [2.115, 6.365, 8.317], [6.062, 6.389, 8.007], [9.019, 0.971, 12.457], [2.249, 4.91, 5.861], [8.604, 1.15, 8.094], [9.87, 1.815, 5.636], [5.988, 4.18, 10.714], [0.988, 8.917, 9.149], [8.365, 4.171, 9.916], [9.361, 3.34, 5.299], [0.924, 1.578, 5.171], [7.606, 2.42, 7.909], [9.434, 7.773, 7.816], [8.337, 8.736, 5.498], [10.401, 7.678, 9.08], [4.711, 6.505, 7.147], [5.179, 9.107, 12.338], [7.852, 10.403, 7.413], [8.124, 1.092, 15.04], [9.651, 4.77, 6.042], [9.295, 4.494, 7.615], [0.618, 6.275, 8.794], [6.132, 10.405, 5.455], [3.072, 6.178, 5.212], [1.93, 6.95, 15.292], [4.128, 8.732, 5.682], [7.008, 7.414, 7.232], [8.808, 6.131, 5.708], [6.715, 4.896, 7.997], [2.352, 7.602, 7.278], [9.815, 7.432, 10.536], [8.712, 0.802, 5.057], [9.39, 7.478, 13.271], [2.51, 1.845, 7.368], [8.845, 0.732, 9.66], [6.459, 5.596, 15.334], [7.977, 3.882, 12.507], [8.593, 1.665, 24.87], [3.245, 6.824, 20.683], [5.638, 8.746, 19.386], [9.392, 4.576, 15.071], [2.455, 6.279, 18.662], [8.563, 3.416, 22.915], [5.205, 3.198, 15.836], [6.969, 8.736, 14.29], [0.908, 8.651, 24.943], [4.996, 6.767, 19.557], [4.475, 4.942, 21.261], [1.865, 1.426, 20.43], [4.717, 5.153, 23.4], [8.596, 8.657, 24.879], [8.56, 10.404, 22.923], [5.996, 1.114, 17.479], [5.837, 3.407, 23.103], [3.347, 1.658, 24.882], [8.566, 6.915, 22.914], [4.33, 3.316, 19.148], [0.593, 6.91, 23.114], [0.692, 5.319, 19.419], [0.831, 8.656, 17.373], [9.844, 5.252, 21.293], [3.348, 8.648, 24.87], [7.307, 6.906, 24.496], [2.443, 2.502, 16.397], [9.973, 5.161, 23.401], [6.587, 0.005, 20.085], [5.246, 8.36, 17.457], [7.301, 3.411, 24.496], [3.314, 6.887, 22.922], [5.723, 4.845, 19.641], [2.968, 10.252, 20.832], [9.973, 8.656, 23.413], [3.307, 10.41, 22.925], [3.308, 3.398, 22.916], [3.346, 5.144, 24.876], [9.973, 1.659, 23.408], [0.906, 1.659, 24.938], [0.903, 5.159, 24.934], [7.304, 10.408, 24.504], [9.417, 8.455, 17.948], [9.645, 3.938, 19.185], [0.585, 3.409, 23.117], [2.058, 10.405, 24.513], [6.157, 8.654, 24.927], [0.586, 10.406, 23.13], [8.553, 3.584, 20.815], [2.953, 3.251, 20.698], [6.152, 5.158, 24.925], [8.908, 2.467, 17.382], [8.593, 5.165, 24.867], [2.378, 4.461, 17.042], [5.448, 1.51, 19.429], [4.586, 8.662, 21.238], [4.367, 1.654, 21.237], [2.056, 6.901, 24.507], [7.939, 0.827, 16.971], [0.521, 5.127, 17.221], [4.716, 1.658, 23.406], [2.118, 8.493, 20.543], [6.154, 1.664, 24.929], [9.513, 1.789, 21.067], [7.358, 5.382, 20.638], [4.724, 8.652, 23.403], [8.687, 6.964, 20.817], [5.832, 10.408, 23.119], [2.165, 4.339, 14.898], [2.057, 3.405, 24.504], [5.839, 6.903, 23.105], [1.754, 3.55, 18.905], [9.246, 10.468, 18.72], [2.706, 9.922, 16.142], [0.566, 0.771, 17.021], [4.255, 1.27, 15.919], [4.105, 5.502, 16.502], [0.448, 0.037, 11.022], [0.172, 1.853, 18.724], [9.918, 6.89, 19.211], [1.998, 5.14, 20.97], [8.841, 9.83, 13.964], [8.82, 4.593, 17.058], [4.142, 10.344, 19.193], [2.816, 9.336, 11.189], [3.292, 5.992, 14.03], [6.83, 2.926, 20.016], [0.526, 2.293, 14.259], [6.743, 7.57, 16.068], [7.635, 8.145, 19.481], [9.635, 8.658, 21.338], [10.337, 6.471, 14.97], [8.562, 10.38, 20.732], [4.512, 7.882, 10.756], [9.026, 2.778, 13.899], [4.246, 6.223, 11.98], [6.469, 4.76, 17.713], [3.142, 7.87, 16.797], [3.865, 0.495, 12.48], [0.126, 9.51, 15.035], [4.59, 7.826, 14.748], [4.961, 0.004, 14.352]]}, "structure_after_r2SCAN": {"cell_angstrom": [10.5, 10.5, 30.0], "elements": "Si Si Si O Si O Si O O O O Si Si Si Si O O Si O Si Si O O Si O Si O O Si O O Si O Si O Si Si O Si Si Si O O O O O O O O Si O O O O Si O O O O O O O O O O O O O O O O O O Hf Hf O O O O O O O O O Hf O O O O O O O O Hf O O O Hf O Hf O O Hf O Hf Hf Hf O O O Hf O O Hf Hf O O Hf O O Hf Hf O O O Hf Hf O O Hf Hf O Hf O O O O Hf Hf O O Hf O O O O O Tm O O Tm O O Tm Tm O O Tm O O Tm O O Tm Tm Tm Tm O O Tm Tm O O O", "tags": "101111000111011101011101101001101000010001110000010101001001000001010111211112112111222122212111221211221122222222112222112121111211212112121221111111111111111111111111111111", "positions_angstrom": [[3.007, 5.415, 11.126], [4.583, 10.281, 5.982], [7.423, 4.683, 11.162], [8.469, 9.18, 11.534], [8.755, 7.496, 11.7], [3.383, 3.946, 10.559], [7.96, 3.932, 8.367], [3.571, 0.845, 5.224], [2.392, 4.998, 7.486], [7.65, 6.335, 11.398], [5.805, 7.032, 9.431], [5.198, 4.649, 16.17], [2.43, 1.911, 5.741], [5.227, 9.021, 13.787], [4.8, 3.139, 10.327], [2.701, 0.664, 9.571], [4.439, 0.126, 7.584], [1.661, 9.975, 10.144], [9.932, 1.533, 7.24], [0.855, 9.915, 16.116], [9.264, 0.13, 11.081], [8.574, 6.819, 16.428], [4.771, 2.489, 8.762], [1.793, 2.68, 14.578], [7.898, 9.252, 16.385], [3.667, 1.329, 8.386], [2.936, 6.422, 9.75], [2.744, 3.464, 5.312], [8.448, 7.494, 6.538], [4.892, 1.874, 11.305], [2.966, 1.797, 13.894], [3.612, 7.319, 6.269], [1.904, 5.497, 12.261], [7.721, 10.218, 5.8], [0.664, 5.128, 5.62], [2.115, 6.365, 8.317], [6.062, 6.389, 8.007], [8.893, 0.928, 12.406], [2.249, 4.91, 5.861], [8.604, 1.15, 8.094], [9.87, 1.815, 5.636], [5.928, 4.259, 10.609], [0.949, 8.953, 9.091], [8.35, 4.147, 9.92], [9.361, 3.34, 5.299], [0.924, 1.578, 5.171], [7.606, 2.42, 7.909], [9.434, 7.773, 7.816], [8.337, 8.736, 5.498], [10.405, 7.678, 9.066], [4.711, 6.505, 7.147], [5.08, 9.21, 12.189], [7.852, 10.403, 7.413], [7.871, 1.038, 14.88], [9.651, 4.77, 6.042], [9.295, 4.494, 7.615], [0.62, 6.274, 8.789], [6.132, 10.405, 5.455], [3.072, 6.178, 5.212], [1.826, 6.786, 15.258], [4.128, 8.732, 5.682], [7.008, 7.414, 7.232], [8.808, 6.131, 5.708], [6.715, 4.896, 7.997], [2.352, 7.602, 7.278], [9.842, 7.428, 10.529], [8.712, 0.802, 5.057], [9.278, 7.445, 13.23], [2.51, 1.845, 7.368], [8.81, 0.73, 9.646], [5.63, 5.577, 14.937], [7.791, 3.91, 12.475], [8.225, 1.633, 24.649], [2.896, 6.85, 20.484], [5.33, 8.751, 19.177], [9.131, 4.526, 14.971], [2.071, 6.404, 18.594], [8.195, 3.384, 22.695], [4.853, 3.134, 15.906], [6.756, 8.614, 14.108], [0.54, 8.619, 24.723], [4.651, 6.782, 19.351], [4.171, 4.909, 21.018], [1.546, 1.419, 20.241], [4.35, 5.121, 23.179], [8.229, 8.625, 24.659], [8.192, 10.372, 22.703], [5.743, 0.992, 17.327], [5.469, 3.374, 22.883], [2.979, 1.626, 24.661], [8.198, 6.883, 22.694], [4.023, 3.3, 18.922], [0.225, 6.878, 22.894], [0.401, 5.304, 19.245], [0.532, 8.556, 17.1], [9.495, 5.222, 21.085], [2.981, 8.616, 24.649], [6.939, 6.874, 24.275], [2.124, 2.42, 16.232], [9.605, 5.129, 23.18], [6.231, 0.006, 19.97], [5.066, 8.325, 17.255], [6.934, 3.379, 24.275], [2.946, 6.855, 22.701], [5.375, 4.867, 19.359], [2.656, 10.258, 20.61], [9.605, 8.624, 23.192], [2.94, 10.378, 22.704], [2.94, 3.366, 22.695], [2.979, 5.112, 24.655], [9.606, 1.627, 23.187], [0.538, 1.627, 24.718], [0.536, 5.127, 24.713], [6.937, 10.376, 24.283], [9.146, 8.403, 17.714], [9.364, 3.879, 19.007], [0.217, 3.377, 22.897], [1.69, 10.372, 24.293], [5.79, 8.622, 24.707], [0.218, 10.374, 22.909], [8.211, 3.559, 20.588], [2.651, 3.25, 20.493], [5.784, 5.125, 24.704], [8.666, 2.381, 17.189], [8.226, 5.133, 24.646], [2.117, 4.371, 16.856], [5.152, 1.498, 19.221], [4.243, 8.646, 21.03], [4.047, 1.635, 21.022], [1.689, 6.869, 24.286], [7.677, 0.755, 16.786], [0.273, 5.106, 17.045], [4.348, 1.626, 23.185], [1.765, 8.527, 20.392], [5.786, 1.632, 24.708], [9.164, 1.755, 20.834], [7.013, 5.36, 20.372], [4.357, 8.62, 23.182], [8.342, 6.929, 20.589], [5.464, 10.376, 22.899], [2.121, 4.292, 14.746], [1.689, 3.373, 24.284], [5.471, 6.871, 22.884], [1.459, 3.54, 18.735], [8.928, 10.392, 18.496], [2.495, 9.874, 16.06], [0.346, 0.676, 16.932], [3.966, 1.137, 15.838], [3.836, 5.453, 16.748], [0.402, 0.063, 10.991], [-0.127, 1.81, 18.577], [9.547, 6.809, 18.982], [1.673, 5.117, 20.813], [8.647, 9.743, 13.884], [8.588, 4.532, 16.953], [3.824, 10.321, 18.955], [2.706, 9.284, 11.156], [3.326, 5.989, 13.929], [6.518, 2.943, 19.71], [0.376, 2.365, 14.008], [6.479, 7.426, 15.845], [7.314, 8.178, 19.31], [9.314, 8.598, 21.132], [10.206, 6.354, 14.894], [8.232, 10.311, 20.503], [4.45, 7.892, 10.667], [8.825, 2.708, 13.788], [4.241, 6.214, 11.903], [6.307, 4.925, 17.405], [2.868, 7.803, 16.741], [3.752, 0.538, 12.317], [0.04, 9.586, 14.774], [4.324, 7.913, 14.576], [4.821, 0.022, 14.25]]}, "notes_on_the_results": {"known_limit": "Where our DFT code holds a lanthanide's 4f shell in the core, it uses pslibrary's PAW files with an added f projector. That projector was set by agreement with VASP, so a repeat in VASP isn't wholly independent. "}, "run_times": ["melt and quench of 2 cells with the learned potential PET-MAD, 64 runs (174 atoms): 3,238 to 5,021 s each on 4 vCPUs (AMD EPYC).", "r²SCAN relaxation in our DFT code, 128 runs (174 atoms): 156 to 1,093 s each on 16 vCPUs (AMD EPYC, Intel Xeon).", "HSE06 single point in our DFT code, 4 runs (174 atoms): 609 to 1,750 s each on 16 vCPUs (AMD EPYC, Intel Xeon)."]}